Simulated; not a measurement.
{"formula": "Nd2NiMnO6", "space_group": "P2_1/c", "property": "lattice thermal conductivity", "of": {"temperature_K": 300}, "method": {"name": "the phonons' Boltzmann equation with three-phonon, four-phonon and isotope scattering but none by spins, and wave-like tunnelling between branches, on forces from r²SCAN+U", "program": "Our DFT code, phono3py 4.13 and FourPhonon 1.3, with our own scripts for the force constants", "known_error": "In our test of r²SCAN near 300 K on 44 crystals that are bonded in three dimensions, it lay typically 13% above single crystals' measured values and 50% above polycrystals', and one in ten was off by a factor of 2. None of those was a metal or a magnet, or held hydrogen."}, "notes": ["The crystal is taken as perfectly ordered, and any mixing of its elements on one kind of site, as in a solid solution, would usually lower the conductivity, and greatly if their masses differ widely.", "The conductivity is a mean over directions, for the perfect lattice as it is at 0 K, whether or not that survives to this temperature.", "The force constants were fitted to the forces in 70 randomly displaced supercells, with Born charges found by perturbation theory in our DFT code with PBEsol+U, on the crystal as relaxed in that, with a U of 3.9 eV on Mn and 6.2 eV on Ni.", "The forces are those of the ferromagnetic state that was calculated, at 0 K. Heat that the spins carry is left out, and so is their scattering of phonons. That scattering would lower the lattice's part, above all where the spins are disordered. In our test at 300 K, MnF₂, MnO and MnTe, and NiO and Fe₂O₃ with a U, came out at 0.7 to 1.4 times their measured conductivities, but Cr₂O₃ at 3.4 times.", "The strongest bonds set the cubic forces' share, which says little of a loosely held atom.", "The carriers' medians are weighted by the heat that each mode carries, and that of the free path needn't be the product of the other two. These medians follow whichever modes still carry the heat, so more scattering can raise them.", "Branches are counted from the lowest at each wavevector.", "The phonons' mesh has 315 wavevectors, and a listed mode's share of the heat is that of all its equivalent wavevectors together. The modes nearest Γ also stand for the longer waves that the mesh misses, so their shares, and those of the lowest frequencies, depend on the mesh.", "Tunnelling between branches is in the conductivity, and is left out of the shares of the heat and of the medians.", "The 4f levels of Nd, which scatter phonons and hold heat in a real crystal, are left out.", "The heat capacity and the diffusivity too are the vibrations' alone.", "Wavevectors q are in the reciprocal axes of the conventional cell.", "Our tests of these vibrations against measurement had no crystal with a partly filled 4f shell in the core.", "The remaining notes are on the crystal's structure and ground state.", "Nd is calculated as trivalent, with its 4f electrons held in the core, so their moment and levels are left out. Its PAW file is pslibrary's, regenerated with an added f projector that was set by agreement with VASP.", "In our tests on oxides, the gap in r²SCAN with a U missed measured ones by 0.5 eV on average, and was about as often too wide as too narrow.", "r²SCAN+U can choose the wrong magnetic order, or give one to a crystal that really has none."], "structure": {"cell": {"a": 5.414, "b": 5.501, "c": 9.401, "beta": 125.2}, "sites": [["Nd", "4e", 0.2392, 0.0467, 0.7495], ["Ni", "2a", 0, 0, 0], ["Mn", "2d", 0.5, 0, 0.5], ["O", "4e", 0.1792, 0.2037, 0.4586], ["O", "4e", 0.2549, 0.7202, 0.457], ["O", "4e", 0.3373, 0.0168, 0.2586]], "relaxed_in": "r²SCAN+U (U = 2.4 eV on Ni and 1.7 eV on Mn)", "starting_structure": "a calculated one from the Materials Project"}, "values": {"conductivity_W_per_m_K": 6.1, "conductivity_by_axis_W_per_m_K": {"a": 6.4, "b": 5.0, "c": 6.5}, "principal_conductivities_W_per_m_K": [5.0, 6.4, 6.8], "isotopically_pure_conductivity_W_per_m_K": 6.1, "conductivity_in_100_nm_grains_W_per_m_K": 3.7, "conductivity_by_axis_within_one_100_nm_grain_W_per_m_K": {"a": 3.8, "b": 3.3, "c": 3.8}, "frequency_below_which_heat_is_carried_in_100_nm_grains_cm-1": {"50%": 71, "90%": 240}, "percent_of_heat_by_the_lowest_three_branches_in_100_nm_grains": 69, "lattice_thermal_diffusivity_mm2_per_s": 2.1, "isochoric_heat_capacity_MJ_per_m3_K": 2.85, "heat_carriers": {"median_free_path_nm": 75, "median_speed_km_per_s": 3.1, "median_lifetime_ps": 18, "percent_of_heat_capacity_that_carries_half_the_heat": 0.4}, "frequency_below_which_heat_is_carried_cm-1": {"50%": 56, "90%": 190}, "percent_of_heat_by_frequency_cm-1": {"0 to 50": 31, "50 to 100": 54, "100 to 150": 5, "150 to 200": 2, "200 to 250": 3, "250 to 300": 2, "over 300": 3}, "percent_of_heat_by_branch": {"1": 26, "2": 28, "3": 27, "4": 2, "5": 2, "6": 1, "7 to 60": 14}, "modes_that_carry_the_most_heat": [{"branch": 3, "at": "q = (1/9, 0, −1/45)", "equivalent_wavevectors": 2, "frequency_cm-1": 51, "speed_km_per_s": 6.2, "lifetime_ps": 46, "percent_of_heat": 5.8}, {"branch": 3, "at": "q = (1/9, 0, −2/9)", "equivalent_wavevectors": 2, "frequency_cm-1": 53, "speed_km_per_s": 5.9, "lifetime_ps": 35, "percent_of_heat": 4.3}, {"branch": 3, "at": "q = (0, 0, 1/5)", "equivalent_wavevectors": 2, "frequency_cm-1": 56, "speed_km_per_s": 6.2, "lifetime_ps": 24, "percent_of_heat": 3.3}, {"branch": 2, "at": "q = (0, 1/7, 0)", "equivalent_wavevectors": 2, "frequency_cm-1": 32, "speed_km_per_s": 3.5, "lifetime_ps": 60, "percent_of_heat": 3.1}, {"branch": 3, "at": "q = (1/9, 1/7, −1/45)", "equivalent_wavevectors": 4, "frequency_cm-1": 70, "speed_km_per_s": 5.2, "lifetime_ps": 17, "percent_of_heat": 3.0}, {"branch": 3, "at": "q = (0, 1/7, 1/5)", "equivalent_wavevectors": 4, "frequency_cm-1": 72, "speed_km_per_s": 4.9, "lifetime_ps": 19, "percent_of_heat": 2.9}, {"branch": 3, "at": "q = (1/9, 1/7, −2/9)", "equivalent_wavevectors": 4, "frequency_cm-1": 72, "speed_km_per_s": 5.1, "lifetime_ps": 15, "percent_of_heat": 2.6}, {"branch": 2, "at": "q = (0, 0, 1/5)", "equivalent_wavevectors": 2, "frequency_cm-1": 33, "speed_km_per_s": 3.6, "lifetime_ps": 53, "percent_of_heat": 2.5}], "heat_capacity_weighted_anharmonic_linewidth_percent_of_frequency": 2.0, "cubic_forces_at_classical_thermal_displacements_percent_of_harmonic": 14, "four_phonon_percent_of_heat_carrying_phonons_scattering": 4, "tunnelling_percent_of_conductivity": 7}, "ground_state": {"method": "r²SCAN+U", "program": "our DFT code", "energy_above_hull_meV_per_atom": 0, "magnetic_order_without_4f_moments": "ferromagnetic"}, "notes_on_the_results": {"notes": ["The direction of the lowest principal value lies along b.", "The conductivity would be 4% higher without four-phonon scattering, and unchanged in the relaxation-time approximation.", "Our own correction for the longest sound waves, which phono3py's mesh samples poorly, gives 19% of the conductivity.", "The grains' walls are taken to scatter every phonon. The conductivity in grains includes 0.40 W/(m K) of tunnelling, which was calculated again with the walls' scattering added to the modes' widths. The values by axis within one grain include tunnelling.", "Tunnelling isn't calculated again for the mean values without four-phonon scattering and with one isotope of each element, but is held at 0.40 W/(m K).", "By the fitted force constants, the lowest optical mode at Γ is 92 cm⁻¹, with 90% of its kinetic energy on Nd; and the lowest mode of the waves that double the cell, at q = (0, 0, 1/2), is 69 cm⁻¹, moving the atoms mostly along a, with 70% of its kinetic energy on Nd and 15% on O. A mode can be low because its atoms are heavy, so these shares needn't show which atom is held most loosely.", "A separate calculation of its harmonic spectrum, by frozen waves, found no imaginary mode at its own wavevectors."]}, "run_times": {"this_property": ["Drawing of randomly displaced supercells: 2 s on 4 vCPUs (AMD EPYC).", "Our DFT code, r²SCAN+U single point, 74 runs (spin-polarised): from 24 s (60 atoms, 12 k-points) to 4.4 min (100 atoms, 2×2×2 k-mesh) on 16 vCPUs, summing to 78 min.", "Our DFT code, PBEsol+U single point (20 atoms, 36 k-points, spin-polarised): 29 s on 4 vCPUs (AMD EPYC).", "Our DFT code, PBEsol+U single point (20 atoms, 200 k-points, spin-polarised): 31 s on 16 vCPUs (AMD EPYC).", "Our DFT code, PBEsol+U relaxation (20 atoms, 36 k-points, spin-polarised, 7 steps): 54 s on 16 vCPUs (AMD EPYC).", "Our DFT code, PBEsol+U single point with band energies, 3 runs (20 atoms, 200 k-points, spin-polarised): from 30 s (bands at 20 k-points) to 42 s (bands at 98 k-points) on 16 vCPUs (AMD EPYC), summing to 1.8 min.", "Our DFT code, PBEsol+U DFPT permittivity and Born charges with their ground state (20 atoms, 72 k-points, 384-point k-mesh for the field's response in a reduced basis, spin-polarised): 11 min on 16 vCPUs (AMD EPYC).", "phono3py and FourPhonon, phonon Boltzmann transport with three-phonon scattering and randomly sampled four-phonon processes, after a fit of force constants to given forces (20 atoms, 315 three-phonon q-points): 5.1 min on 16 vCPUs (AMD EPYC).", "Together these used 26 vCPU-hours."]}}